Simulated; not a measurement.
{"material": "P-42₁c Pd₄S(110) on Fm-3m Pt(111)", "family": "joints between two conductors", "design": {"substrate": "Pt", "film": "Pd4S", "fit": 1}, "method": "One abrupt interface between two stoichiometric slabs in vacuum, at 0 K, with the film strained to the substrate. Indices are on the axes of each space group's standard setting. Each crystal was relaxed beforehand in r²SCAN+rVV10 in VASP. The learned potential PET-MAD ranked its faces and endings, and with D3 chose the arrangement, and but for magnetic metals and some other magnets set the film's thinning and inner displacements and each slab's far face, which DFT holds as they are. r²SCAN+rVV10 in our DFT code (PAW, 480 eV, dipole correction) relaxed up to 6 Å on each side of the interface, and the same atoms of each slab alone, for up to three pairs of endings. The values are those of the pair with the highest work of separation less the cost of its two cuts, which is the potential's less what the bare slabs gain in DFT.", "check_against_measurements": {"summary": "The works were compared with published values for 30 pairs. The 6 pairs of solid elements, whose values rest on estimated surface energies, were 0.27 J/m² off (root mean square), but the 24 of a metal on a carbide, nitride or boride, mostly measured as liquid drops and then raised by 28% (the median by which the solid metals' calculated surface energies exceed their liquids' measured surface tensions), were 1.3 J/m² too high on average, and their differences hardly beat predicting none (1.15 against 1.26 J/m²). The work functions of 41 faces, nearly all of elements, were 0.31 eV off, and 0.11 eV too low on average. Works between other compounds, and the distance, are unchecked. About a fifth of the library was added after this comparison: most of its magnets, ordered alloys and semimetals, every crystal of over 24 atoms, and those with Pr, Nd or a noble gas.", "properties": {"work of separation": {"bar": "missed, with an error in a change of 1.18 J/m², against a bar of 0.45 and 1.44 for predicting no change", "least_change_taken_as_resolved": "1.45 J/m²"}, "contact potential": {"bar": "missed, with an error in a change of 0.41 eV, against a bar of 0.30 and 0.82 for predicting no change", "least_change_taken_as_resolved": "0.45 eV"}}}, "warnings": ["Nothing tests how far the two crystals would react in time, or whether this interface could be grown. Other faces, endings or oxygen contents can give very different values."], "caution": "Some of these results are doubtful; see the notes after them.", "substrate": {"formula": "Pt", "space_group": "Fm-3m", "lattice_lengths_A": [3.935, 3.935, 3.935], "face": "(111)", "cells_in_the_ending": 1, "outer_planes_before_relaxing": "Pt, Pt at 2.3 Å", "bare_work_function_eV": 5.86}, "film": {"formula": "Pd4S", "space_group": "P-42_1c", "lattice_lengths_A": [5.136, 5.136, 5.599], "face": "(110)", "cells_in_the_ending": 1, "outer_planes_before_relaxing": "Pd₂, Pd₂ at 0.6 Å, Pd₂ at 1.7 Å, S₂ at 2.1 Å", "on_the_relaxed_bare_face": "each element's outermost atom lies at a depth of 0.0 Å for Pd and 1.8 Å for S", "note": "The lattice lengths are the unstrained crystal's, and the bare levels the strained film's.", "bare_work_function_eV": 4.77}, "fit": "2 cells of Pd₄S(110) on 12 of Pt(111), with [001] along [10-1], in 80.5 Å² and 152 atoms; the film is strained by −0.5% and −0.6% in the plane and +0.8% along its normal", "values": {"work_of_separation_J_per_m2": 3.5, "shortest_distance_across_A": 2.65, "contact_potential_eV": -1.08}, "standard_errors": {}, "definitions": {"work_of_separation_J_per_m2": "The energy to part the interface into two relaxed slabs, with the film still strained.", "shortest_distance_across_A": "The shortest distance between an atom of the substrate and one of the film.", "contact_potential_eV": "The film's work function less the substrate's, on the bare faces that join."}, "search": ["the learned potential PET-MAD, with D3's dispersion, relaxed 32 placings of 2 pairs of endings, and has a work of separation of 3.71 J/m² for this one", "Pd₄S ends, before relaxing and in one cell of its face, in Pd₂, Pd₂ at 0.6 Å, Pd₂ at 1.7 Å, S₂ at 2.1 Å"], "other_endings": ["in the same DFT with Pd₄S ending in Pd₂, S₂ at 0.4 Å, Pd₂ at 0.9 Å, Pd₂ at 1.9 Å, which ranks 1.03 J/m² behind: contact potential −0.79 eV and work of separation 2.47 J/m², with a bare work function of 5.07 eV for Pd₄S and S–Pt nearest across (its joined cell's furthest atom, of Pd, moved 0.36 Å)"], "bonding": "shortest distance across 2.65 Å (Pd–Pt, the film's atom first); contacts within 1.17 times their covalent radii and 0.7 Å of both atoms' shortest: Pd–Pt 44.7 per nm² at 2.65–3.03 Å", "structure": {"cell_A": [[-5.566, 0.0, 0.0], [0.0, -14.46, 0.0], [0.0, 0.0, 40.32]], "symbols": "Pt Pt Pt Pt Pt Pt Pt Pt Pt Pt Pt Pt Pt Pt Pt Pt Pt Pt Pt Pt Pt Pt Pt Pt Pt Pt Pt Pt Pt Pt Pt Pt Pt Pt Pt Pt Pt Pt Pt Pt Pt Pt Pt Pt Pt Pt Pt Pt Pt Pt Pt Pt Pt Pt Pt Pt Pt Pt Pt Pt Pt Pt Pt Pt Pt Pt Pt Pt Pt Pt Pt Pt Pd Pd S S Pd Pd Pd Pd Pd Pd Pd Pd S S Pd Pd Pd Pd Pd Pd Pd Pd S S Pd Pd Pd Pd Pd Pd Pd Pd S S Pd Pd Pd Pd Pd Pd Pd Pd S S Pd Pd Pd Pd Pd Pd Pd Pd S S Pd Pd Pd Pd Pd Pd Pd Pd S S Pd Pd Pd Pd Pd Pd Pd Pd S S Pd Pd Pd Pd Pd Pd", "substrate_atoms": 72, "positions_from_the_learned_potential_A": [[-2.78, -11.24, 6.9], [-4.17, -10.44, 9.2], [-1.39, -12.05, 11.45], [-2.78, -11.24, 13.7], [-4.17, -10.43, 15.94], [-4.18, -12.09, 18.19], [-5.56, -11.24, 6.9], [-1.39, -10.44, 9.2], [-4.17, -12.05, 11.45], [-5.56, -11.25, 13.69], [-1.38, -10.43, 15.94], [-1.38, -12.09, 18.2], [-1.39, -8.83, 6.9], [-2.78, -8.03, 9.2], [-0.0, -9.64, 11.45], [-1.39, -8.83, 13.7], [-2.77, -8.02, 15.98], [-2.77, -9.62, 18.25], [-2.78, -6.42, 6.9], [-4.17, -5.62, 9.2], [-1.39, -7.23, 11.45], [-2.78, -6.42, 13.71], [-4.17, -5.63, 16.0], [-4.16, -7.24, 18.31], [-4.17, -8.83, 6.9], [-5.56, -8.03, 9.2], [-2.78, -9.64, 11.45], [-4.17, -8.83, 13.7], [-5.56, -8.03, 15.99], [-5.55, -9.64, 18.24], [-5.56, -6.42, 6.9], [-1.39, -5.62, 9.2], [-4.17, -7.23, 11.45], [-5.56, -6.43, 13.72], [-1.38, -5.63, 16.0], [-1.38, -7.24, 18.31], [-1.39, -4.01, 6.9], [-2.78, -3.21, 9.2], [-0.0, -4.82, 11.45], [-1.38, -4.03, 13.71], [-2.78, -3.24, 15.95], [-2.77, -4.85, 18.3], [-2.78, -1.6, 6.9], [-4.17, -0.8, 9.2], [-1.39, -2.41, 11.45], [-2.78, -1.62, 13.69], [-4.17, -0.82, 15.95], [-4.15, -2.45, 18.21], [-4.17, -4.01, 6.9], [-5.56, -3.21, 9.2], [-2.78, -4.82, 11.45], [-4.17, -4.03, 13.71], [-5.56, -3.24, 15.98], [-5.55, -4.86, 18.34], [-5.56, -1.6, 6.9], [-1.39, -0.8, 9.2], [-4.17, -2.41, 11.45], [-5.56, -1.61, 13.69], [-1.39, -0.82, 15.95], [-1.39, -2.45, 18.2], [-1.39, -13.65, 6.9], [-2.78, -12.85, 9.2], [-0.0, -14.46, 11.45], [-1.39, -13.66, 13.7], [-2.78, -12.86, 15.96], [-2.78, -14.45, 18.28], [-4.17, -13.65, 6.9], [-5.56, -12.85, 9.2], [-2.78, 0.0, 11.45], [-4.17, -13.66, 13.7], [-5.56, -12.87, 15.95], [-5.56, -14.44, 18.27], [-4.64, -6.84, 33.41], [-1.85, -6.12, 33.42], [-2.8, -8.27, 33.08], [-0.01, -4.68, 33.08], [-4.59, -2.58, 32.79], [-1.81, -3.14, 32.79], [-0.88, -7.91, 31.57], [-3.67, -5.05, 31.58], [-0.89, -5.07, 30.95], [-3.67, -7.89, 30.95], [-4.7, -3.16, 29.89], [-1.91, -2.57, 29.89], [-2.78, -4.67, 29.45], [-5.56, -8.28, 29.44], [-4.68, -6.16, 29.01], [-1.9, -6.79, 29.01], [-0.88, -4.23, 27.94], [-3.66, -1.49, 27.93], [-0.88, -1.49, 27.32], [-3.66, -4.23, 27.32], [-4.68, -6.79, 26.24], [-1.89, -6.17, 26.24], [-2.78, -8.28, 25.79], [-5.56, -4.67, 25.8], [-4.68, -2.55, 25.35], [-1.89, -3.17, 25.35], [-1.03, -7.93, 24.2], [-3.8, -5.03, 24.21], [-0.92, -5.24, 23.53], [-3.71, -7.72, 23.5], [-5.43, -2.83, 22.78], [-2.65, -2.75, 22.82], [-2.76, -4.93, 22.2], [-5.56, -8.03, 22.18], [-0.0, -6.37, 20.67], [-2.79, -6.51, 20.62], [-1.36, -4.02, 20.61], [-2.77, -1.58, 20.43], [-5.56, -1.65, 20.33], [-4.15, -4.02, 20.61], [-4.64, -14.07, 33.41], [-1.85, -13.35, 33.42], [-2.8, -1.04, 33.08], [-0.01, -11.91, 33.08], [-4.59, -9.81, 32.79], [-1.81, -10.37, 32.79], [-0.88, -0.68, 31.57], [-3.67, -12.28, 31.58], [-0.89, -12.3, 30.95], [-3.67, -0.66, 30.95], [-4.7, -10.39, 29.89], [-1.91, -9.8, 29.89], [-2.78, -11.9, 29.45], [-5.56, -1.05, 29.44], [-4.68, -13.39, 29.01], [-1.9, -14.02, 29.01], [-0.88, -11.46, 27.94], [-3.66, -8.72, 27.93], [-0.88, -8.72, 27.32], [-3.66, -11.46, 27.32], [-4.68, -14.02, 26.24], [-1.89, -13.4, 26.24], [-2.78, -1.05, 25.79], [-5.56, -11.9, 25.8], [-4.68, -9.78, 25.35], [-1.89, -10.4, 25.35], [-1.04, -0.73, 24.25], [-3.82, -12.21, 24.24], [-0.96, -12.52, 23.6], [-3.75, -0.42, 23.6], [-5.37, -10.21, 22.81], [-2.58, -10.12, 22.77], [-2.78, -12.41, 22.23], [-0.01, -0.52, 22.24], [-4.17, -13.69, 20.78], [-1.37, -13.67, 20.77], [-0.01, -11.32, 20.41], [-4.13, -8.88, 20.58], [-1.4, -8.88, 20.59], [-2.81, -11.27, 20.32]], "relaxed_positions_A": [[-2.78, -11.24, 6.9], [-4.17, -10.44, 9.2], [-1.39, -12.05, 11.45], [-2.78, -11.24, 13.69], [-4.17, -10.43, 15.94], [-4.2, -12.08, 18.18], [-5.56, -11.24, 6.9], [-1.39, -10.44, 9.2], [-4.17, -12.05, 11.45], [-5.56, -11.24, 13.68], [-1.39, -10.43, 15.94], [-1.4, -12.08, 18.18], [-1.39, -8.83, 6.9], [-2.78, -8.03, 9.2], [0.0, -9.64, 11.45], [-1.39, -8.83, 13.7], [-2.78, -8.01, 15.96], [-2.77, -9.61, 18.23], [-2.78, -6.42, 6.9], [-4.17, -5.62, 9.2], [-1.39, -7.23, 11.45], [-2.78, -6.41, 13.69], [-4.18, -5.62, 15.98], [-4.17, -7.22, 18.27], [-4.17, -8.83, 6.9], [-5.56, -8.03, 9.2], [-2.78, -9.64, 11.45], [-4.17, -8.83, 13.7], [-5.56, -8.02, 15.97], [-5.56, -9.63, 18.22], [-5.56, -6.42, 6.9], [-1.39, -5.62, 9.2], [-4.17, -7.23, 11.45], [-5.57, -6.42, 13.71], [-1.39, -5.62, 15.98], [-1.39, -7.22, 18.27], [-1.39, -4.01, 6.9], [-2.78, -3.21, 9.2], [0.0, -4.82, 11.45], [-1.39, -4.02, 13.7], [-2.79, -3.22, 15.94], [-2.77, -4.83, 18.25], [-2.78, -1.6, 6.9], [-4.17, -0.8, 9.2], [-1.39, -2.41, 11.45], [-2.78, -1.6, 13.69], [-4.18, -0.81, 15.96], [-4.17, -2.44, 18.21], [-4.17, -4.01, 6.9], [-5.56, -3.21, 9.2], [-2.78, -4.82, 11.45], [-4.18, -4.02, 13.7], [-5.57, -3.23, 15.97], [-5.56, -4.85, 18.32], [-5.56, -1.6, 6.9], [-1.39, -0.8, 9.2], [-4.17, -2.41, 11.45], [-5.57, -1.61, 13.69], [-1.4, -0.81, 15.96], [-1.4, -2.44, 18.2], [-1.39, -13.65, 6.9], [-2.78, -12.85, 9.2], [0.0, -14.46, 11.45], [-1.39, -13.66, 13.7], [-2.79, -12.86, 15.95], [-2.79, -14.44, 18.26], [-4.17, -13.65, 6.9], [-5.56, -12.85, 9.2], [-2.78, 0.0, 11.45], [-4.17, -13.66, 13.7], [-5.57, -12.86, 15.94], [-5.58, -14.43, 18.25], [-4.67, -6.84, 33.41], [-1.88, -6.12, 33.41], [-2.83, -8.27, 33.07], [-0.04, -4.68, 33.07], [-4.62, -2.58, 32.78], [-1.84, -3.14, 32.78], [-0.91, -7.91, 31.57], [-3.7, -5.05, 31.57], [-0.92, -5.07, 30.95], [-3.7, -7.89, 30.94], [-4.73, -3.16, 29.89], [-1.94, -2.57, 29.89], [-2.81, -4.67, 29.44], [-5.59, -8.28, 29.44], [-4.71, -6.16, 29.0], [-1.93, -6.79, 29.0], [-0.91, -4.23, 27.93], [-3.69, -1.49, 27.93], [-0.91, -1.49, 27.31], [-3.69, -4.23, 27.31], [-4.71, -6.79, 26.23], [-1.92, -6.17, 26.23], [-2.81, -8.28, 25.79], [-5.59, -4.67, 25.79], [-4.71, -2.55, 25.35], [-1.92, -3.17, 25.35], [-1.02, -7.92, 24.2], [-3.79, -5.04, 24.23], [-0.91, -5.24, 23.5], [-3.72, -7.72, 23.51], [-5.38, -2.83, 22.74], [-2.61, -2.73, 22.77], [-2.77, -4.93, 22.21], [-5.57, -8.02, 22.17], [0.01, -6.37, 20.64], [-2.77, -6.46, 20.58], [-1.36, -4.01, 20.58], [-2.79, -1.55, 20.42], [-5.57, -1.62, 20.34], [-4.14, -4.0, 20.58], [-4.67, -14.07, 33.41], [-1.88, -13.35, 33.41], [-2.83, -1.04, 33.07], [-0.04, -11.91, 33.07], [-4.62, -9.81, 32.78], [-1.84, -10.37, 32.78], [-0.91, -0.68, 31.57], [-3.7, -12.28, 31.57], [-0.92, -12.3, 30.95], [-3.7, -0.66, 30.94], [-4.73, -10.39, 29.89], [-1.94, -9.8, 29.89], [-2.81, -11.9, 29.44], [-5.59, -1.05, 29.44], [-4.71, -13.39, 29.0], [-1.93, -14.02, 29.0], [-0.91, -11.46, 27.93], [-3.69, -8.72, 27.93], [-0.91, -8.72, 27.31], [-3.69, -11.46, 27.31], [-4.71, -14.02, 26.23], [-1.92, -13.4, 26.23], [-2.81, -1.05, 25.79], [-5.59, -11.9, 25.79], [-4.71, -9.78, 25.35], [-1.92, -10.4, 25.35], [-1.04, -0.73, 24.25], [-3.79, -12.21, 24.25], [-0.93, -12.51, 23.58], [-3.74, -0.43, 23.6], [-5.28, -10.21, 22.76], [-2.49, -10.08, 22.74], [-2.78, -12.41, 22.22], [-0.03, -0.46, 22.24], [-4.19, -13.65, 20.77], [-1.38, -13.65, 20.75], [-0.04, -11.27, 20.38], [-4.13, -8.83, 20.55], [-1.4, -8.84, 20.55], [-2.83, -11.23, 20.32]], "largest_force_eV_per_A": 0.036}, "notes_on_the_results": {"warnings": ["The joined cell has rearranged, moving an atom of Pd in Pd₄S by 1.4 Å, and another search could end elsewhere.", "The crystals have begun to react or mix, and the values include that. These atoms have lost at least half of their shortest bonds to their own crystal, and are bonded to the other: 2 Pd of Pd₄S (from S to Pt)."]}, "run_times": ["structure search with the learned potential PET-MAD and D3 (152 atoms): 275 s on 16 vCPUs (AMD EPYC).", "r²SCAN+rVV10 relaxation of a slab in our DFT code, 5 runs (72 to 152 atoms): 73 to 1,142 s each on 16 vCPUs (AMD EPYC, Intel Xeon).", "r²SCAN+rVV10 single point of a slab in our DFT code, 5 runs (72 to 152 atoms): 93 to 388 s each on 16 vCPUs (AMD EPYC, Intel Xeon)."]}